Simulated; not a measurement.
{"formula": "YPdIn4", "space_group": "Cmcm", "property": "Bader charges", "method": {"name": "r²SCAN, with Bader's analysis of the density", "program": "our DFT code", "known_error": "In our tests on over 100 crystals, our DFT code's and VASP's mean charges of an element differed by 0.01 e in the median, and by about 0.3 e at most, in perchlorates, where our DFT code's match a calculation with all the electrons."}, "notes": ["Sites are numbered by element in the order of the structure's list, and are given only where an element's atoms differ by 0.05 e or more.", "A Bader charge is not an oxidation state: in a salt it's usually smaller, and in an alloy it also counts how the atoms share the space.", "Our own script averages the atoms' charges, and gives any maximum of the density on a bond between two like atoms of a non-metal or metalloid to those atoms.", "Electrons between the atoms, as in an electride, count as an atom's unless the density has a maximum there."], "values": {"mean_charges_e": {"Y": 1.62, "Pd": -1.1, "In": -0.13}, "charges_of_unlike_sites_e": {"In1": -0.32, "In2": -0.19, "In3": 0.0}, "mean_basin_volumes_Å3": {"Y": 18.2, "Pd": 22.0, "In": 24.4}}, "structure": {"cell": {"a": 4.448, "b": 16.516, "c": 7.5}, "sites": [["Y", "4c", 0, 0.3746, 0.25], ["Pd", "4c", 0, 0.727, 0.25], ["In", "4a", 0, 0, 0], ["In", "4c", 0, 0.5644, 0.25], ["In", "8f", 0, 0.1819, 0.0487]], "relaxed_in": "r²SCAN", "starting_structure": "a calculated one from the Alexandria database"}, "ground_state": {"method": "r²SCAN", "program": "our DFT code", "energy_above_hull_meV_per_atom": 35, "magnetic_order": "none"}, "run_times": {"this_property": ["Our DFT code, r²SCAN single point with Bader charges (12 atoms, 360 k-points): 19 s on 16 vCPUs (Intel Xeon)."]}}